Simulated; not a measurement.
{"formula": "CdGeAs2", "space_group": "I-42d", "property": "point defect", "of": {"defect": "As on Cd's site"}, "method": {"name": "r²SCAN+rVV10 supercell at one k-point, searched from several starting structures in PBEsol, corrected for its size, and set against HSE06's band edges", "program": "VASP 6.6.1, with our DFT code for the band edges and the permittivity, and pydefect 0.10.1 for the correction", "known_error": "This sort of defect wasn't checked systematically, but donors' levels deeper than 0.1 eV were 0.4 eV from measured ones on average, and anion vacancies' 0.6 eV; formation energies were 0.5 eV off for Schottky and Frenkel pairs, nearly all in halides, and a like calculation of neutral oxygen vacancies was 0.8 eV off."}, "caution": "Some of these results are doubtful; see the notes after them.", "structure": {"cell": {"a": 5.957, "c": 11.236}, "sites": [["Cd", "4a", 0, 0, 0], ["Ge", "4b", 0, 0, 0.5], ["As", "8d", 0.2784, 0.25, 0.125]], "relaxed_in": "r²SCAN+rVV10", "starting_structure": "a calculated one from the Materials Project"}, "values": {"host_band_gap_eV": 0.52, "stable_charges": [1, 0], "transition_levels": [{"charges": "+1/0", "above_valence_band_eV": 0.52, "below_conduction_band_eV": 0.0, "kind": "shallow donor"}], "formation_energy_with_fermi_level_at_valence_band_top_eV": {"+3": 2.01, "+2": 1.45, "+1": 1.17, "0": 1.69, "-1": 2.56}, "formation_energy_with_fermi_level_in_mid_gap_eV": 1.43, "growth_for_these_energies": {"favours_the_defect": "most", "chemical_potentials_from_elements_at_0_K_eV": {"As": -0.03, "Cd": -0.35}, "in_equilibrium_with": ["solid Cd₂GeAs₄ from the Materials Project", "solid GeAs₂ from the Materials Project"]}, "opposite_growth": {"chemical_potentials_from_elements_at_0_K_eV": {"As": -0.21, "Cd": -0.11}, "in_equilibrium_with": ["elemental Ge", "solid Cd₃As₂ from the Materials Project"], "adds_to_formation_energy_eV": 0.42}}, "ground_state": {"method": "r²SCAN+rVV10", "program": "our DFT code", "energy_above_hull_meV_per_atom": 0, "magnetic_order": "none"}, "notes_on_the_results": {"notes": ["Charges from +3 to −1 were calculated, in a supercell of 48 atoms whose images lie 11.0 Å apart. There, at one mean-value k-point, away from Γ, VASP relaxed 16 defect structures with PBEsol, and then, with r²SCAN+rVV10, the best at each charge that the defect held. A relaxation stops, often at its first step in the second functional, once it is predicted to gain under 4 meV more in the first or 8 meV in the second, and that gain is counted. One that runs out of steps may have up to 50 meV left. The size correction (after Kumagai and Oba) uses a static permittivity of 15.2 to 15.7 by axis, from our DFT code's perturbation theory with r²SCAN. That functional gives this crystal a direct gap of only 0.18 eV, so the permittivity is a rough one, from a coarse k-mesh that avoids the points of high symmetry.", "Aligned by the mean electrostatic potential, HSE06's valence-band top lies 0.15 eV below r²SCAN+rVV10's, and its conduction-band bottom 0.21 eV above r²SCAN+rVV10's, whose gap is 0.16 eV with the supercell's settings. Unless it is said below, a deep level stays put while those edges move, so its depth changes by that edge's shift.", "The level (+1/0) is shallow: no deeper state of its electron was found by a search that began in PBEsol, and a hydrogen-like model with a calculated band mass of 0.055 free-electron masses binds it by under 0.01 eV. No negative state was found to be stable in the gap (though the crossing (+1/−1) lies only 0.17 eV inside the conduction band).", "At a charge of +1, it has 4 As at 2.57 to 2.63 Å, where Cd had 4 As at 2.63 Å.", "At a charge of −1 it or the atoms near it can rearrange, but the best such structure that was found misses being stable by 0.35 eV where it comes nearest: it has 3 As at 2.48 to 2.72 Å and 1 Cd at 2.93 Å, where Cd had 4 As at 2.63 Å (of which 1 As is now 3.06 Å away), and lies 0.9 Å off the site.", "At a charge of +3 and +2, where it isn't stable, the last carriers may be the band's own, which only so small a cell holds near the defect. Places off the site weren't searched at a charge of +3, and so small an ion may lie lower at one. With so narrow a gap in r²SCAN the bands are far from parabolic, so the band mass is rough, and so is a shallow level's depth. Only the nearest neighbours are listed, so longer bonds may be left out.", "The remaining notes are on the crystal's structure and ground state.", "In r²SCAN+rVV10, a gap as narrow as this crystal's is often half the real one, or less."]}, "run_times": {"this_property": ["Our DFT code, r²SCAN single point, 2 runs (8 atoms): 5 s (75 k-points) and 8 s (200 k-points) on 4 vCPUs (AMD EPYC).", "Our DFT code, r²SCAN single point with band energies, 4 runs (8 atoms): from 6 s (147 k-points, bands at 3 k-points) to 13 s (5×5×5 k-mesh, bands at 4 k-points) on 4 vCPUs (AMD EPYC), summing to 39 s.", "Our DFT code, HSE06 single point (8 atoms, 75 k-points): 23 s on 16 vCPUs (AMD EPYC).", "Our DFT code, HSE06 single point with band energies (8 atoms, 75 k-points, bands at 3 k-points): 57 s on 16 vCPUs (AMD EPYC).", "Our DFT code, r²SCAN DFPT permittivity and Born charges with their ground state (8 atoms, 75 k-points): 13 min on 4 vCPUs (AMD EPYC).", "Our DFT code, r²SCAN DFPT Γ-point phonons with their ground state (8 atoms, 75 k-points): 9.9 min on 16 vCPUs (AMD EPYC).", "pydefect, finite-size charge corrections, 17 runs: 2 to 3 s each on 4 vCPUs (AMD EPYC), summing to 38 s.", "Its runs, timed or not, include those on the perfect crystal, and any on an element, but not those behind its hull of competing phases."]}}